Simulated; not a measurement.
{"formula": "CdIn4As4S", "space_group": "R3m", "property": "point defect", "of": {"defect": "Li on Cd's site"}, "method": {"name": "r²SCAN+rVV10 supercell at one k-point, searched from several starting structures in PBEsol, corrected for its size, and set against HSE06's band edges", "program": "VASP 6.6.1, with our DFT code for the band edges and the permittivity, and pydefect 0.10.1 for the correction", "known_error": "Twenty-four acceptors' levels were 0.26 eV from measured ones on average, and mostly too deep; formation energies were 0.5 eV off for Schottky and Frenkel pairs, nearly all in halides, and a like calculation of neutral oxygen vacancies was 0.8 eV off."}, "notes": ["Charges from +1 to −1 were calculated, in a supercell of 70 atoms whose images lie 11.3 Å apart. There, at one mean-value k-point, away from Γ, VASP relaxed eight defect structures with PBEsol, and then, with r²SCAN+rVV10, the best at each charge that the defect held. A relaxation stops, often at its first step in the second functional, once it is predicted to gain under 4 meV more in the first or 8 meV in the second, and that gain is counted. One that runs out of steps may have up to 50 meV left. The size correction (after Kumagai and Oba) uses a static permittivity of 12.6 to 12.9 by axis, from our DFT code's perturbation theory with r²SCAN. That functional gives this crystal a direct gap of only 0.19 eV, so the permittivity is a rough one, from a coarse k-mesh that avoids the points of high symmetry.", "Only the nearest neighbours are listed, so longer bonds may be left out."], "caution": "Some of these results are doubtful; see the notes after them.", "values": {"host_band_gap_eV": 0.47, "stable_charges": [0, -1], "transition_levels": [{"charges": "0/-1", "above_valence_band_eV": 0.04, "below_conduction_band_eV": 0.44, "kind": "shallow acceptor"}], "formation_energy_with_fermi_level_at_valence_band_top_eV": {"0": 0.82, "-1": 0.85}, "formation_energy_with_fermi_level_in_mid_gap_eV": 0.62, "growth_for_these_energies": {"favours_the_defect": "most", "chemical_potentials_from_elements_at_0_K_eV": {"Li": -1.76, "Cd": -0.57}, "in_equilibrium_with": ["the phases into which the crystal would decompose, in its place", "elemental As", "solid InAs from the Materials Project", "solid CdS from the Materials Project", "solid Li₂S from the Materials Project", "solid LiInS₂ from the Materials Project"]}}, "structure": {"cell": {"a": 4.275, "c": 52.262}, "sites": [["Cd", "3a", 0, 0, 0], ["In", "3a", 0, 0, 0.1996], ["In", "3a", 0, 0, 0.3983], ["In", "3a", 0, 0, 0.6003], ["In", "3a", 0, 0, 0.7988], ["As", "3a", 0, 0, 0.1489], ["As", "3a", 0, 0, 0.5496], ["As", "3a", 0, 0, 0.7481], ["As", "3a", 0, 0, 0.9504], ["S", "3a", 0, 0, 0.3504]], "relaxed_in": "r²SCAN+rVV10", "starting_structure": "a calculated one from the Materials Project"}, "ground_state": {"method": "r²SCAN+rVV10", "program": "our DFT code", "energy_above_hull_meV_per_atom": 13, "magnetic_order": "none"}, "notes_on_the_results": {"notes": ["Aligned by the mean electrostatic potential, HSE06's valence-band top lies 0.14 eV below r²SCAN+rVV10's, and its conduction-band bottom 0.17 eV above r²SCAN+rVV10's, whose gap is 0.16 eV with the supercell's settings. Unless it is said below, a deep level stays put while those edges move, so its depth changes by that edge's shift.", "The level (0/−1) is shallow: no deeper state of its hole was found by a search that began in PBEsol, and a hydrogen-like model with a calculated band mass of 0.44 free-electron masses binds it by roughly 0.036 eV.", "At a charge of −1, it has 3 S at 2.53 Å and 1 As at 2.57 Å, where Cd had 1 As at 2.59 Å and 3 S at 2.62 Å.", "These energies put the crystal 13 meV per atom above its competing phases of other formulas, which is within the functional's error, so it is taken as level with them, which narrows the chemical potentials' range or fixes them.", "With the Fermi level at the valence-band top, the formation energy is 1.20 eV at a charge of +1. By these runs that charge is never stable, and in a larger cell the defect may not keep it.", "The remaining notes are on the crystal's structure and ground state.", "In r²SCAN+rVV10, a gap as narrow as this crystal's is often half the real one, or less."]}, "run_times": {"this_property": ["Our DFT code, r²SCAN single point, 2 runs (10 atoms): 8 s (49 k-points) and 16 s (169 k-points) on 4 vCPUs (AMD EPYC).", "Our DFT code, r²SCAN single point with band energies, 4 runs (10 atoms, 100 k-points): from 12 s (bands at 8 k-points) to 32 s (bands at 55 k-points) on 4 vCPUs, summing to 70 s.", "Our DFT code, HSE06 single point (10 atoms, 64 k-points): 59 s on 16 vCPUs (AMD EPYC).", "Our DFT code, HSE06 single point with band energies (10 atoms, 64 k-points, bands at 3 k-points): 1.8 min on 16 vCPUs (AMD EPYC).", "Our DFT code, r²SCAN DFPT permittivity and Born charges with their ground state (10 atoms, 25 k-points): 3.0 min on 4 vCPUs (AMD EPYC 9R45).", "Our DFT code, r²SCAN DFPT Γ-point phonons with their ground state (10 atoms, 25 k-points): 42 min on 4 vCPUs (Intel Xeon 6975P-C).", "pydefect, finite-size charge corrections, 9 runs: 2 to 3 s each on 4 vCPUs (AMD EPYC), summing to 19 s.", "Its runs, timed or not, include those on the perfect crystal, and any on an element, but not those behind its hull of competing phases."]}}